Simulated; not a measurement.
{"formula": "C18H48GeSi3Sn", "space_group": "R3", "property": "band gap", "method": {"name": "HSE06, without phonons or spin–orbit coupling, but for the values that name the coupling", "program": "dft", "known_error": "In our tests on crystals of molecules or rare-gas atoms, HSE06's gap was 2 to 4.6 eV narrower than our G₀W₀'s and 3.8 narrower than one measured band gap, though 0.3 above one edge of absorption."}, "notes": ["The change that spin–orbit coupling makes to the gap is from HSE06 made self-consistent with it.", "Coordinates of k are in the reciprocal axes of the conventional cell."], "values": {"band_gap_eV": 5.48, "gap_type": "indirect", "valence_top_at": "zone-boundary point k = (0, 1, 0.5)", "conduction_bottom_at": "Γ", "least_direct_gap_eV": 5.58, "least_direct_gap_at": "Γ", "band_gap_with_spin_orbit_eV": 5.44, "least_direct_gap_with_spin_orbit_eV": 5.52}, "structure": {"cell": {"a": 14.443, "c": 10.913}, "sites": [["Sn", "3a", 0, 0, -0.0003], ["Ge", "3a", 0, 0, 0.2386], ["Si", "9b", 0.0562, 0.8822, 0.3167], ["C", "9b", 0.0228, 0.1523, 0.9297], ["C", "9b", 0.0235, 0.8596, 0.4846], ["C", "9b", 0.0549, 0.1702, 0.795], ["C", "9b", 0.0583, 0.2629, 0.296], ["C", "9b", 0.0941, 0.6793, 0.9056], ["C", "9b", 0.1758, 0.4305, 0.6181], ["H", "9b", -0.0048, 0.1062, 0.7373], ["H", "9b", -0.0105, 0.4371, 0.9948], ["H", "9b", 0.01, 0.7535, 0.1425], ["H", "9b", 0.0098, 0.6947, 0.2845], ["H", "9b", 0.0404, 0.268, 0.1997], ["H", "9b", 0.0434, 0.8683, 0.7778], ["H", "9b", 0.0532, 0.9348, 0.5343], ["H", "9b", 0.0599, 0.8164, 0.5255], ["H", "9b", 0.0616, 0.2451, 0.7622], ["H", "9b", 0.0877, 0.2145, 0.9847], ["H", "9b", 0.0994, 0.4168, 0.0146], ["H", "9b", 0.0998, 0.3636, 0.5854], ["H", "9b", 0.1439, 0.7662, 0.9101], ["H", "9b", 0.1879, 0.125, 0.4995], ["H", "9b", 0.1838, 0.4168, 0.7149], ["H", "9b", 0.1865, 0.7602, 0.5691]], "relaxed_in": "r²SCAN+rVV10", "starting_structure": "a measured one from the Crystallography Open Database"}, "ground_state": {"method": "r²SCAN+rVV10", "program": "dft", "energy_above_hull_meV_per_atom": 72, "band_gap_eV": 4.69, "band_gap_with_spin_orbit_eV": 4.66, "magnetic_order": "none"}, "run_times": {"this_property": ["HSE06 single point (71 atoms, 2×2×2 k-mesh): 22 s on 16 vCPUs (Intel Xeon).", "HSE06+SOC single point (71 atoms, 2×2×2 k-mesh): 1.9 min on 16 vCPUs (Intel Xeon).", "Together these used 36 vCPU-minutes."]}}